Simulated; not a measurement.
{"formula": "CeRu2Si2", "space_group": "I4/mmm", "property": "the elastic constants, and the bulk, shear and Young's moduli", "method": {"name": "small strains, starting from the crystal as relaxed in r²SCAN+D4", "program": "our DFT code", "run_in": "r²SCAN+D4", "as_run": ["Our DFT code strained the relaxed crystal, in r²SCAN+D4."], "in_general": "The cell is strained slightly along each independent direction, its atoms are relaxed, and the elastic constants are read from the stresses, in the ground state's own method and magnetic order. The moduli are Hill's means for a dense polycrystal at 0 K. They say how a perfect crystal gives at first, and nothing of when it yields or breaks. Our DFT code, VASP or ABINIT gives the forces and stresses, and our own scripts fit the constants to them. Outside our DFT code they also relax the atoms, and they correct VASP's stress for its cutoff."}, "notes": ["Our DFT code strained the relaxed crystal, in r²SCAN+D4."], "caution": "Some of these results are doubtful; see the notes after them.", "structure": {"cell": {"a": 4.19, "c": 9.675}, "sites": [["Ce", "2a", 0, 0, 0], ["Ru", "4d", 0, 0.5, 0.25], ["Si", "4e", 0, 0, 0.3651]], "relaxed_in": "r²SCAN+D4", "starting_structure": "a measured one from the Crystallography Open Database"}, "values": {"bulk_modulus_in_GPa": null, "shear_modulus_in_GPa": null, "Young's_modulus_in_GPa": null}, "notes_on_the_results": {"notes": ["Stiffness: no reliable result. A strained cell lies 5.7 meV per atom higher than it would if its stress were linear in the strain, so the stresses give no reliable elastic constants. That can happen where a strain lets an open shell's orbitals or spins settle into another state, or where the crystal is near an instability.", "A linear fit to the stresses all the same gives, in GPa, C₁₁ = 256, C₁₂ = 139, C₁₃ = 80.0, C₃₃ = 208, C₄₄ = 81.2, C₆₆ = 129 (atoms relaxed under strains of about 2%, x along a and y in the plane of a and b). Hill's mean of those gives a bulk modulus of 144 GPa and a shear modulus of 83.5 GPa. These numbers may be far off, and don't count as results."]}, "run_times": {"this_calculation": ["Our DFT code, r²SCAN+D4 relaxation in a fixed cell for the elastic constants, 5 runs (5 atoms, 16×16×16 k-mesh, spin-polarised): from 84 s (2 steps) to 5.9 min (4 steps) on 16 vCPUs (AMD EPYC), summing to 17 min.", "dftd4, D4 dispersion coefficients under strain (5 atoms): 1 s on 4 vCPUs (AMD EPYC).", "Together these used 4.6 vCPU-hours."]}}